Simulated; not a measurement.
{"formula": "PaICl", "space_group": "C2/m", "property": "orbital make-up of the electronic states", "method": {"name": "r²SCAN+rVV10, with Löwdin's projections of the states", "program": "our DFT code", "known_error": "In our tests on 61 crystals, our DFT code and VASP agreed within 0.05 eV on a centre and 1 point on a share nine times in ten, but another choice of orbitals often changes a share by 10 to 60% of itself, and typically moves a centre by 0.1 eV, or by 0.3 for an early metal's d and 0.7 for a metal's p."}, "notes": ["Our DFT code projects the states on free atoms' orbitals, made orthogonal by Löwdin's method, and our own script averages over energy, so counts and shares are approximate.", "A shell's centre is the mean energy of the middle 80% of its filled states, over all its element's atoms, and its marks are the means around their 10% and 90% points. Its count includes its share of the bonds, so a formally empty shell has one too.", "Energies are from the valence-band top, and states are counted down to −12 eV, or −17 for Pa 6d, I 5p and Cl 3p. A shell may have gaps between its marks, so its centre is a mean and needn't be a level. Weight in a distant band can pull a mark far out, and the centre too.", "In reality the 5f states of Pa are much changed by spin–orbit coupling and by correlation, which are left out, so their figures are only a rough guide.", "The shares of the highest filled and the lowest empty state are means over any states that are degenerate with them. Those within 0.3 eV can differ, since a flatter band nearby can outweigh that state.", "The rest of the states lies in shells that aren't named, such as most elements' outer s, or in no orbital, as between the atoms. Most metals' empty p shells aren't projected on, so their neighbours' counts and shares take in part of that weight.", "The d shell of Pa is wide enough to take in part of the neighbours' states, so its weight in the filled states can be too high.", "These states are calculated without spin–orbit coupling, which would split I 5p.", "The remaining notes are on the crystal's structure and ground state.", "Few compounds of Pa have been made, so a missing competing phase is likelier than usual.", "A partly filled 5f shell has several states in r²SCAN, and a calculation can end in one that is up to 0.1 eV per atom above the lowest, with another gap and another ranking of the magnetic orders.", "r²SCAN puts the filled 5f levels of protactinium too high and the empty ones too low, so the real gap may be much wider than r²SCAN's, as it was by 1.5 to 2 eV in our tests of three dioxides.", "r²SCAN+rVV10 can choose the wrong magnetic order, or give one to a crystal that really has none."], "caution": "The crystal's structure or ground state is in some doubt; see the notes after the results.", "values": {"filled_shells": {"Pa 6d": {"electrons_per_atom": 2.8, "centre_eV": -3.0, "lower_mark_eV": null, "upper_mark_eV": -0.4}, "Pa 5f": {"electrons_per_atom": 1.7, "centre_eV": -0.97, "lower_mark_eV": -4.4, "upper_mark_eV": -0.1}, "I 5p": {"electrons_per_atom": 4.9, "centre_eV": -3.82, "lower_mark_eV": -5.6, "upper_mark_eV": -2.6}, "Cl 3p": {"electrons_per_atom": 5.2, "centre_eV": -5.44, "lower_mark_eV": -6.2, "upper_mark_eV": -3.8}}, "shares_within_0.3_eV_of_the_valence_band_top_percent": {"Pa 5f": 66, "Pa 6d": 24, "I 5p": 2, "Cl 3p": 2, "the rest": 6}, "shares_within_0.3_eV_of_the_conduction_band_bottom_percent": {"Pa 5f": 76, "Pa 6d": 19, "I 5p": 2, "Cl 3p": 1, "the rest": 2}, "shares_of_the_highest_filled_state_percent": {"Pa 5f": 67, "Pa 6d": 24, "I 5p": 3, "Cl 3p": 2, "the rest": 4}, "shares_of_the_lowest_empty_state_percent": {"Pa 5f": 65, "Pa 6d": 29, "I 5p": 3, "Cl 3p": 1, "the rest": 2}}, "structure": {"cell": {"a": 15.776, "b": 3.679, "c": 6.276, "beta": 105.71}, "sites": [["Pa", "4i", 0.2498, 0, 0.2388], ["I", "4i", 0.4016, 0, 0.689], ["Cl", "4i", 0.1235, 0, 0.8279]], "relaxed_in": "r²SCAN+rVV10", "starting_structure": "a calculated one from the Alexandria database"}, "ground_state": {"method": "r²SCAN+rVV10", "program": "our DFT code", "energy_above_hull_meV_per_atom": 72, "magnetic_order": "antiferromagnetic"}, "notes_on_the_results": {"notes": ["Part of Pa 6d lies far down, among the s bands, which pull its lower mark down to −9.2 eV, so that isn't given as a value.", "The remaining notes are on the crystal's structure and ground state.", "The ground state's moments on protactinium are the spins alone, without the orbital moments that spin–orbit coupling brings. The real moments on protactinium, and their order, may be quite different, or they may vanish.", "Against the structure on which the magnetic orders were first compared, the lowest one's relaxation strains the crystal by up to 1.2%."]}, "run_times": {"this_property": ["Our DFT code, r²SCAN+rVV10 single point with density of states (12 atoms, 8×8×8 k-mesh, 16×16×16 k-mesh for the density of states, spin-polarised): 8.6 min on 16 vCPUs (Intel Xeon)."]}}